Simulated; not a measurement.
{"formula": "Sc2Te3", "space_group": "C2/c", "property": "refractive index and optical absorption", "method": {"name": "r²SCAN+rVV10 by independent particles, moved to HSE06's gap, without excitons, local fields, phonons or spin–orbit coupling", "program": "dft", "known_error": "In our tests on 54 crystals with direct gaps over 1.2 eV, it missed the refractive index measured below the gap by 3% on average, while Abbe numbers were about a quarter too high, and absorption near the edge was often only half the measured."}, "notes": ["If p, d or f levels of Te form a band edge, spin–orbit coupling mixes them, which can brighten a weak or forbidden transition, though not one that parity forbids.", "Coordinates of k are in the reciprocal axes of the conventional cell.", "The remaining notes are on the crystal's structure and ground state.", "With spin–orbit coupling a gap in r²SCAN+rVV10 is usually too narrow, so it needn't be nearer the real one than the gap without."], "caution": "Some of these results are doubtful; see the notes after them.", "values": {"refractive_index_at_long_wavelengths": 3.41, "electronic_permittivity": 11.6, "refractive_index_at_589_nm": 4.29, "refractive_index_at_589_nm_by_polarisation": {"at 17° from a": 3.88, "along b": 4.19, "at 36° from c": 4.77}, "birefringence_at_long_wavelengths": 0.083, "birefringence_at_589_nm": 0.883, "abbe_number": null, "onset_of_direct_absorption_at_1_per_μm_eV": 1.39, "onset_above_band_gap_eV": 0.88, "onset_of_direct_absorption_at_10_per_μm_eV": 1.74, "direct_absorption_at_589_nm_per_μm": 29, "efficiency_of_an_ideal_solar_cell_0.5_μm_thick_by_direct_absorption_percent": 7.1}, "structure": {"cell": {"a": 7.188, "b": 12.359, "c": 7.095, "beta": 109.49}, "sites": [["Sc", "4e", 0, 0.25, 0.25], ["Sc", "4e", 0, 0.5861, 0.25], ["Te", "4c", 0.25, 0.25, 0], ["Te", "8f", 0.2468, 0.4162, 0.5005]], "relaxed_in": "r²SCAN+rVV10", "starting_structure": "a calculated one from the Alexandria database"}, "ground_state": {"method": "r²SCAN+rVV10", "program": "dft", "energy_above_hull_meV_per_atom": 40, "magnetic_order": "none"}, "notes_on_the_results": {"notes": ["Every transition is moved up by 0.35 eV, which makes the least direct gap 0.92 eV, as in HSE06. The band gap in HSE06 is 0.51 eV, and without phonons nothing is absorbed between the two.", "The transition across r²SCAN+rVV10's least direct gap, at the zone-boundary point k = (0, 1, 0), is forbidden or nearly so: its Kane energy 2|p|²/m is under 0.01 eV. The first transition at that point whose mean Kane energy is 1 eV or more lies 1.12 eV higher.", "Direct absorption that is under 1 per μm, but can still matter in a thick piece, begins at the least direct gap of 0.92 eV.", "The polarisations' onsets lie close together: their spread, from where one reaches 1 per μm to where all do, is 0.08 eV.", "Up to 8 eV, the mean ε₂, smoothed by 0.1 eV, has a peak of 16 at 2.4 eV.", "Light of 589 nm lies above the direct gap, so the index there is the real part of a complex one, which we haven't tested and which can change fast with the wavelength. The mean index doesn't rise from 656 nm to 486, where it is 4.77 and 3.52, so it has no Abbe number.", "Sunlight (AM1.5G) offers 66.6 mA/cm² above the band gap of 0.51 eV, of which a film 500 nm thick on a mirror, with no reflection at its front, absorbs 33.6 by direct transitions. With only the radiative loss of a perfect absorber with that gap, a film's efficiency would be 7.1%. With so indirect a gap a real film also absorbs with a phonon's help, as silicon does, and could be far more efficient.", "Spin–orbit coupling, which is left out, narrows the band gap by 0.32 eV, but hardly changes the least direct one. A solar cell's efficiency could be far from this one.", "The onsets share the error of HSE06's gap. In our tests on 27 semiconductors to which it gave under 1 eV, HSE06 missed the measured gap by 0.2 eV on average.", "The remaining notes are on the crystal's structure and ground state.", "The crystal lies 40 meV per atom above another structure of this formula, a measured one (COD 9008008) in space group Fddd.", "In r²SCAN+rVV10, a gap as narrow as this crystal's is often half the real one, or less."]}, "run_times": {"this_property": ["HSE06 single point (10 atoms, 4×4×4 k-mesh): 22 s on 16 vCPUs (AMD EPYC).", "HSE06 single point with band energies (10 atoms, 4×4×4 k-mesh, bands at 5 k-points): 28 s on 16 vCPUs (AMD EPYC).", "r²SCAN+rVV10 single point with independent-particle optics (10 atoms, 5×5×5 k-mesh, 143 bands, k·p interpolation between the k-points): 2.1 min on 4 vCPUs (AMD EPYC).", "r²SCAN+rVV10 single point with independent-particle optics (10 atoms, 5×5×5 k-mesh, 1 k-point for the optics, 37 empty bands): 14 s on 16 vCPUs (AMD EPYC).", "Together these used 26 vCPU-minutes."]}}